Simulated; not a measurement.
{"formula": "Er5Pt2Bi", "space_group": "I4/mcm", "property": "optical response and colour of a metal", "method": {"name": "r²SCAN", "program": "our DFT code", "known_error": "In our tests on 21 metals, its reflectance near 633 nm missed the measured one by 4 percentage points in the median, but by 19 to 28 in copper, TiN and AuAl₂, and in an earlier test by 38 in VN."}, "notes": ["The spectrum is that of independent particles, without local fields or spin–orbit coupling. The free electrons' damping isn't calculated, but taken as 0.1 eV. The transitions between bands are smeared by 0.1 eV, and their lifetimes, which would smooth peaks and dips, are left out.", "A reflectance is a flat surface's at normal incidence, and the colour is that of its mirror reflection in daylight. They and ε are means over polarisations. The film is free-standing and has that mean ε, and the sunlight is AM1.5G. The sphere is far smaller than the wavelength, and a value for a range is a mean over photon energy. The dip is the lowest clear local minimum from 390 to 750 nm, and its place is only rough.", "The 4f electrons of Er are held in the core, so every transition from or to them is missing.", "The lowest plasmon is taken as the first energy at which ε₁ rises through zero with an ε₂ under 2, or under 5 if that zero is sharp. The strongest peak of energy loss can lie far higher. Over 8 eV ε₁ often grazes zero, so the plasmon can be many eV wide, and another zero could have counted. Its energy hasn't been tested against measurement.", "The remaining notes are on the crystal's structure and ground state.", "Er is calculated as trivalent, with its 4f electrons held in the core, so their moment and levels are left out. Its PAW file is pslibrary's, regenerated with an added f projector that was set by agreement with VASP.", "The ground state's values with spin–orbit coupling are our DFT code's without it, plus the changes that VASP finds in r²SCAN, since our DFT code can't add it with our PAW files that hold 4f electrons in the core."], "structure": {"cell": {"a": 7.715, "c": 13.523}, "sites": [["Er", "4c", 0, 0, 0], ["Er", "16l", 0.1549, 0.6549, 0.1361], ["Pt", "8h", 0.3601, 0.8601, 0], ["Bi", "4a", 0, 0, 0.25]], "relaxed_in": "r²SCAN", "starting_structure": "a calculated one from the Materials Project"}, "values": {"unscreened_plasma_energy_of_free_electrons_eV": 1.98, "least_unscreened_plasma_energy_over_polarisations_eV": 1.91, "polarisation_of_plasmon_and_onset": "none, as they are those of the mean ε", "lowest_plasmon_eV": 13.68, "interband_onset_eV": null, "reflectance_percent": {"450 nm": 40, "550 nm": 45, "633 nm": 53, "650 nm": 54}, "permittivity_at_633_nm": {"ε1": -2.4, "ε2": 14}, "dip_in_reflectance": {"wavelength_nm": 490, "reflectance_percent": 37}, "interband_ε2": {"0.5 eV": 73, "0.75 eV": 38, "1 eV": 32, "1.25 eV": 24, "1.5 eV": 23, "2 eV": 13, "3 eV": 10, "5 eV": 8.4}, "plasmonic_quality_−ε1/ε2_at_633_nm": 0.17, "colour_CIELAB": {"L*": 73, "a*": 6, "b*": 7, "C*": 9}, "sunlight_absorbed_by_an_opaque_piece_percent": 47, "daylight_through_a_10_nm_film_percent": 37, "width_of_hyperbolic_range_eV": 0.0, "absorption_of_a_small_sphere_in_water_um2_per_um3": {"400 to 700 nm": 20, "700 to 1350 nm": 6.1}, "mean_interband_ε2_from_800_to_2500_nm": 34}, "ground_state": {"method": "r²SCAN", "program": "our DFT code", "energy_above_hull_meV_per_atom": 14, "magnetic_order_without_4f_moments": "none"}, "notes_on_the_results": {"notes": ["The free electrons' plasma energy is 1.98 eV (1.9 across c and 2.1 along c). The mean ε₁ first rises through zero at 0.13 eV, but with an ε₂ of 277 that is too damped to count as a plasmon. The lowest zero that is sharp, or has little loss, is the plasmon at 13.68 eV.", "The mean ε₂ of the transitions between bands is already over 1 at 0.3 eV, the lowest energy that is looked at, so no onset is given. A clear window, in which it stays under 1 just above the plasmon, is looked for only where the plasmon lies under 5 eV.", "At 633 nm, by axis, ε is −4.7 + 13i across c and 2.1 + 15i along c. Depending on the polarisation, it reflects 55% across c and 47% along c, a contrast of 9 points by the unrounded values.", "Between 0.5 and 5 eV, a small sphere of it in water absorbs with its most prominent peak at 2.38 eV, where its cross-section for each volume is 22 μm² per μm³ and ε is 0.66 + 8.4i for the polarisation that absorbs most. By 5 eV that cross-section has risen further, to 55. The sphere's plasmon needs ε₁ near −3.5 and a small ε₂.", "From 1.35 eV to 2.33 eV, ε₁ is negative for one polarisation and positive for another, and that is the widest of several such stretches. But to count as hyperbolic it has to be larger in size than ε₂ in both, and no such range is 0.05 eV wide. Within that stretch it comes nearest at 1.64 eV, where ε is −4.7 + 22i across c and 3.0 + 18i along c."]}, "run_times": {"this_property": ["Our DFT code, r²SCAN single point with independent-particle optics (16 atoms, 144 k-points, 181 empty bands): 62 min on 4 vCPUs (AMD EPYC)."]}}